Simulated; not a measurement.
{"title": "F₂ replacing H on (*Si)₃SiH, on Si(111), with one H on each top Si atom", "sort": "exchange of an end group", "process": "chemical etching, by neutral molecules or atoms in a vacuum, with no ions, light or solvent", "equation": "(*Si)₃SiH + F₂(g) → (*Si)₃SiF + HF(g)", "notation": "A star marks an atom that is bound to the rest of the solid, a dot a dangling bond, and (g) one molecule or atom in the gas.", "surface": "Si(111), with one H on each top Si atom.", "molecules": ["F₂, fluorine"], "series": [{"series": "A molecule breaks one of a surface atom's bonds (the proton's relay: none; the surface: Si(111), with one H on each top Si atom; the site: 1; the bond: to H; the atom's end groups: H; the atom's bonds to the solid: 3)", "what_changes": "the etchant", "here": "F₂"}, {"series": "A molecule breaks one of a surface atom's bonds (the etchant: F₂; the proton's relay: none; the atom's end groups: H; the atom's bonds to the solid: 3; the kind of bond: an end group's)", "what_changes": "the surface and its site", "here": "Si(111), with one H on each top Si atom; site 1; (*Si)₃SiH; bond to H"}], "method": {"slab": "The slab was cut from the bulk crystal, with 3 bilayers and an H-capped back. The lowest bilayer and its H are held. For this record DFT relaxed all but the 27 held atoms of the slab's 72 (Si₅₄H₁₈), in a periodic cell of 11.53 by 11.53 Å at 120° (1.15 nm²) that is 27.5 Å high.", "dft": "Plane-wave PAW DFT in our DFT code, with a cutoff of 570 eV (around which the plane waves fade out), a 2×2 mesh of k-points shifted from Γ by 0.5 and 0.5 of a step, Gaussian smearing of 0.01 eV and a dipole correction. Each gas is one molecule in a box, at the same cutoff. Structures were converged on r²SCAN+rVV10's own forces, to 0.03 eV/Å unless a doubt says otherwise, by our optimiser, in which a learned potential only chooses the next point. Each energy is then a single point with a search for lower electronic states, magnetic ones included. The values in HSE06-D3(BJ), rev-vdW-DF2, RPBE and ωB97M-V are such single points on r²SCAN+rVV10's structures, and not those methods' own minima or saddles. RPBE has no dispersion term, so can put a state that dispersion binds, as it does a large adsorbed molecule, far too high. VASP 6.6.1 repeated r²SCAN+rVV10's single points, with its own PAW datasets and a cutoff of 600 eV.", "search": "Paths were searched with the potential PET-MAD (PET-MAD-S 1.6, learned from r²SCAN without spin), with D3(BJ) added. From 1 choice of reacting atoms it relaxed 80 poses with the bonds half made, tried to climb from 16 of them to saddles, and drove the bonds from 26 other starts, and found 0 paths. The lowest paths, if any, were then tried in DFT. A lower path, or another reaction altogether, may exist. Any barrier between the gas and the path's start wasn't searched for in DFT. Beside those counts, a second search from 38 new starts, with another learned potential, offered DFT no further path. Paths that begin after some other reaction were refused. That was so for 4 of the first search's tries, so another reaction may come first. The lowest product was also sought by a second search, from new starts. The searches for paths gave DFT none of this step. In a further try DFT led the etchant to the bond along 2 open lines, which PET-MAD had helped to choose. On a line, one of the etchant's atoms was held near points 0.2 Å apart while the rest relaxed roughly, and was then let go. Saddles were sought freely from the humps of any line that ended as asked. Of 2 starts, 2 gave the step's new bonds with no other change, and none took the etchant to another atom or bond. The path that is given came from that try.", "clusters": "A value “on a cluster” is the slab's in ωB97M-V, plus the named method's less ωB97M-V's on H10F2Si4, which is cut from each structure around the reacting atoms, with H on its 9 cut bonds. A gas is its own cluster. Those runs are our DFT code's, all-electron and scalar-relativistic, with the functionals in x2c-TZVPPall with added diffuse functions, and with no counterpoise correction. CCSD(T) is on restricted Hartree–Fock orbitals, with a frozen core and frozen natural orbitals, in x2c-TZVPPall, and MP2 adds the step to x2c-QZVPPall with diffuse functions, without extrapolating. Whatever the cluster leaves out, such as most of a molecule's binding by dispersion, stays the hybrid's. As a test of the cut, the change from r²SCAN+rVV10 to ωB97M-V in the reaction energy differs by 0.04 eV between cluster and slab, or 1% of that value.", "zero_point_terms": "They are harmonic, from the vibrations of 9 atoms at and around the reacting bonds, with all the others held."}, "known_errors": ["Where 17 saddles from the same search were set against experiments, mostly for small molecules on silicon and metals, r²SCAN+rVV10's energy from the gas was off by 0.38 eV on average (70% of their mean size), and too low in 16. Against seven measured activation energies of eliminations from silanes, halodisilanes and germanes in the gas, r²SCAN+rVV10 with zero-point terms was off by 0.18 eV on average (8%), and missed our mark on the changes between like reactions (0.28 eV off, or about 100% of their mean size). On those molecules ωB97M-V (7%) and CCSD(T) (5%) met our marks. The highest step of one atom's removal didn't predict the measured activation energies of eight whole etches of Si and SiO₂, and missed our mark. Three of those, all by halogens or their atoms, had a stage for which no path to a stable product was found, and the other five were off by 0.8 eV on average (about 80%).", "In a random 44 steps with a whole barrier, a harder search from another seed moved that by a mean 0.04 eV (3%), and lowered no highest saddle by over 0.05 eV, but in two it found only a barrier 0.3 or 0.5 eV (5 or 48%) higher. Of eight with a partial or stray path, it lowered one by 1.05 eV (75% of those barriers' mean). Of 11 with no barrier, it gave a saddle in one. ", "Energies are electronic ones, extrapolated to no smearing, with no zero-point, thermal or entropy terms and no spin–orbit coupling. They hold for this slab and coverage, and the slab's size wasn't varied for this case."], "doubts": ["In this step both of the molecule's halves form new bonds. A step in which one atom is taken and the rest escapes as a radical wasn't searched, and may be easier."], "reacting_bonds": {"mechanism_searched": "The reacting Si atom gains F, and the H atom from which it parts gains F.", "site_and_mechanism": "directly", "bonds_to_form": ["Si46–F73", "H64–F74"], "bonds_to_break": ["F73–F74", "Si46–H64"]}, "outcome": "No barrier was found along this path. DFT followed it to the reacted state. It starts 0.06 eV below the reactants apart, with the gas's nearest atom 2.6 Å from one of the surface's. The etchant was led in along one line, and was let go 1.4 Å from the atom at which it was aimed. From any point to a later one the energy rose by no more than 0.01 eV. The step's largest rise is from the path's end to the products apart. A free etchant may well be drawn to another atom first. Only one of the molecule's atoms was led. The molecule's second half reaches its atom only as the structure relaxes, on a stretch where no other spin state was tried. It may well land elsewhere, or escape.", "values": [{"quantity": "barrier from the path's start to its end", "definition": "No saddle was found, in r²SCAN+rVV10. The other methods didn't test that.", "eV": {"r²SCAN+rVV10": 0.0}}, {"quantity": "largest rise", "definition": "Each method's own largest rise from one state to a later one, between the reactants and the products, among the states that it calculated. In r²SCAN+rVV10 it's from the path's end to the products apart.", "eV": {"r²SCAN+rVV10": 0.14, "CCSD(T) on a cluster": 0.11, "HSE06-D3(BJ)": 0.12, "rev-vdW-DF2": 0.12, "RPBE": 0.0, "ωB97M-V": 0.11, "r²SCAN+rVV10 in VASP": 0.14}, "agreement": "The slab's 4 methods with dispersion span 0.03 eV, or 21% of r²SCAN+rVV10's value.", "zero_point_term_to_add_eV": {"r²SCAN+rVV10": -0.04}}, {"quantity": "reaction energy", "definition": "The energy of the products apart less that of the reactants apart. It's negative where the step releases energy. The surface after was relaxed from this path's end, and may not be in its lowest form.", "eV": {"r²SCAN+rVV10": -6.65, "CCSD(T) on a cluster": -6.75, "HSE06-D3(BJ)": -6.66, "rev-vdW-DF2": -6.41, "RPBE": -6.25, "ωB97M-V": -6.72, "r²SCAN+rVV10 in VASP": -6.65}, "agreement": "The slab's 4 methods with dispersion agree on the sign, and span 0.31 eV, or 5% of r²SCAN+rVV10's value. RPBE, without dispersion, has the same sign as r²SCAN+rVV10.", "zero_point_term_to_add_eV": {"r²SCAN+rVV10": 0.05}}, {"quantity": "reaction energy before anything leaves", "definition": "The energy of the path's end less that of the reactants apart.", "eV": {"r²SCAN+rVV10": -6.79, "CCSD(T) on a cluster": -6.86, "HSE06-D3(BJ)": -6.78, "rev-vdW-DF2": -6.53, "RPBE": -6.21, "ωB97M-V": -6.83, "r²SCAN+rVV10 in VASP": -6.79}, "agreement": "The slab's 4 methods with dispersion agree on the sign, and span 0.30 eV, or 4% of r²SCAN+rVV10's value. RPBE, without dispersion, has the same sign as r²SCAN+rVV10.", "zero_point_term_to_add_eV": {"r²SCAN+rVV10": 0.09}}, {"quantity": "desorption energy of what leaves", "definition": "The energy of the products apart less that of the path's end. It includes the surface's relaxation afterwards, and no barrier to it was searched for.", "eV": {"r²SCAN+rVV10": 0.14, "CCSD(T) on a cluster": 0.11, "HSE06-D3(BJ)": 0.12, "rev-vdW-DF2": 0.12, "RPBE": -0.03, "ωB97M-V": 0.11, "r²SCAN+rVV10 in VASP": 0.14}, "agreement": "The slab's 4 methods with dispersion agree on the sign, and span 0.03 eV, or 21% of r²SCAN+rVV10's value.", "zero_point_term_to_add_eV": {"r²SCAN+rVV10": -0.04}}], "notes": ["A separate search over sites and conformers found no product of this equation alone that lies more than 0.05 eV below this path's."], "states": {"about": "All of these are r²SCAN+rVV10's, unless a key names another method. An atom's number is its place in the cell, and a bonded neighbour is any atom within about 1.3 times the sum of the covalent radii, which at a saddle can be a mere contact. Energies count from the surface before the step, with any arriving gas far away. Stiff vibrations are the harmonic ones above 1300 cm⁻¹, of the atoms around the reacting bonds alone. Bader's charges are left out where their basins were doubtful, and on a slab with covalent bonds between like atoms, where their signs can mislead. Löwdin's are on another scale, and are too positive by the electrons that their orbitals miss, as their mean shows. A slab's gap and edges are those of the whole thin slab at its k-points, surface states and underside included, so they aren't the material's own. Those points omit Γ, so they can overstate even the slab's gap, and serve only to compare states. Where a molecule has no bound empty level, its LUMO is a state of its box. The dipole is the whole cell's, and is positive where its positive end is on top.", "in_order": [{"state": "the surface before the step", "is": "a minimum", "lengths_Å": {"Si46–H64": 1.49}, "stiff_vibrations_per_cm": [2145, 2150], "bonded_neighbours_Å": {"Si46": "H64 1.49, Si45 2.34, Si37 2.35, Si43 2.35", "H64": "Si46 1.49"}, "loewdin_charges_e": {"Si46": 0.15, "H64": -0.05, "mean of all atoms": 0.04}, "gap_eV": {"r²SCAN+rVV10": 1.42, "HSE06-D3(BJ)": 1.85}, "band_edges_from_the_vacuum_eV": {"r²SCAN+rVV10": {"highest_filled": -5.04, "lowest_empty": -3.62}, "HSE06-D3(BJ)": {"highest_filled": -5.27, "lowest_empty": -3.43}}, "dipole_e_Å": 0.0}, {"state": "the arriving gas", "is": "a molecule of F₂", "lengths_Å": {"F73–F74": 1.4}, "bonded_neighbours_Å": {"F73": "F74 1.40", "F74": "F73 1.40"}, "loewdin_charges_e": {"F73": 0.02, "F74": 0.02, "mean of all atoms": 0.02}, "homo_lumo_gap_eV": {"r²SCAN+rVV10": 4.73, "HSE06-D3(BJ)": 7.19}}, {"state": "the path's start", "is": "no minimum, but the outer end of the line along which the etchant was led", "energy_eV": -0.06, "lengths_Å": {"Si46–F73": 5.49, "H64–F74": 2.64, "F73–F74": 1.43, "Si46–H64": 1.5}}, {"state": "the path's end", "is": "a minimum", "energy_eV": -6.79, "lengths_Å": {"Si46–F73": 1.62, "H64–F74": 0.93, "F73–F74": 4.55, "Si46–H64": 4.7}, "stiff_vibrations_per_cm": [2158, 3850], "bonded_neighbours_Å": {"Si46": "F73 1.62, Si45 2.35, Si43 2.35, Si37 2.35", "H64": "F74 0.93", "F73": "Si46 1.62", "F74": "H64 0.93"}, "loewdin_charges_e": {"Si46": 0.71, "H64": 0.49, "F73": -0.48, "F74": -0.46, "mean of all atoms": 0.04}, "gap_eV": {"r²SCAN+rVV10": 1.41, "HSE06-D3(BJ)": 1.84}, "dipole_e_Å": -0.31}, {"state": "the surface after the step", "is": "a minimum", "lengths_Å": {"Si46–F73": 1.62}, "stiff_vibrations_per_cm": [2152], "bonded_neighbours_Å": {"Si46": "F73 1.62, Si37 2.35, Si45 2.35, Si43 2.35", "F73": "Si46 1.62"}, "loewdin_charges_e": {"Si46": 0.7, "F73": -0.48, "mean of all atoms": 0.04}, "gap_eV": {"r²SCAN+rVV10": 1.41, "HSE06-D3(BJ)": 1.84}, "band_edges_from_the_vacuum_eV": {"r²SCAN+rVV10": {"highest_filled": -5.24, "lowest_empty": -3.83}, "HSE06-D3(BJ)": {"highest_filled": -5.48, "lowest_empty": -3.65}}, "dipole_e_Å": -0.13}, {"state": "the leaving gas", "is": "a molecule of HF", "lengths_Å": {"H64–F74": 0.92}, "stiff_vibrations_per_cm": [4090], "bonded_neighbours_Å": {"H64": "F74 0.92", "F74": "H64 0.92"}, "loewdin_charges_e": {"H64": 0.53, "F74": -0.46, "mean of all atoms": 0.04}, "homo_lumo_gap_eV": {"r²SCAN+rVV10": 9.73, "HSE06-D3(BJ)": 10.74}}]}, "structures": {"about": "Positions in Å of the reacting groups and the atoms that hold them, with the vacuum along +z. The minima and saddles are r²SCAN+rVV10's. The slab is periodic in its plane, so two bonded atoms may be printed a cell apart.", "the path's start": "Si37 5.77 5.55 13.77; Si43 1.92 5.55 13.77; Si45 3.85 2.22 13.77; Si46 3.85 4.44 14.52; H64 3.84 4.44 16.02; F73 4.29 5.81 19.82; F74 4.16 5.37 18.47", "the path's end": "Si37 5.77 5.55 13.77; Si43 1.92 5.55 13.77; Si45 3.86 2.21 13.77; Si46 3.84 4.44 14.51; H64 3.04 0.52 16.98; F73 3.84 4.44 16.13; F74 3.73 0.06 17.40"}, "run_times": ["search for the step's paths with the learned potential PET-MAD and D3(BJ), 2 runs (74 atoms): 787 to 3,197 s each on 16 vCPUs (AMD EPYC).", "starts for a second search with the learned potential PET-MAD and D3(BJ), 2 runs (74 atoms): 191 to 230 s each on 8 vCPUs (AMD EPYC).", "searches for saddles and their ends with a learned potential, and not DFT, 2 runs (74 atoms): 224 to 275 s each on one shared H100.", "search for the lowest product with the learned potential PET-MAD and D3(BJ) (74 atoms): 77 s on 16 vCPUs (AMD EPYC).", "r²SCAN+rVV10 relaxation in our DFT code, with the learned potential PET-MAD choosing the steps, 8 runs (72 atoms): 23 to 69 s each on 16 vCPUs (AMD EPYC).", "r²SCAN+rVV10 single point in our DFT code, with a search for lower electronic states, 12 runs (72 to 74 atoms): 38 to 334 s each on 16 vCPUs (AMD EPYC, Intel Xeon).", "r²SCAN+rVV10 relaxation of a molecule in our DFT code, with the learned potential PET-MAD choosing the steps, 3 runs (2 atoms): 16 to 25 s each on 8 vCPUs (AMD EPYC, Intel Xeon).", "r²SCAN+rVV10 single point of a molecule in our DFT code, with a search for lower electronic states, 3 runs (2 atoms): 18 to 29 s each on 8 vCPUs (AMD EPYC, Intel Xeon).", "first guesses at the step's saddles with the learned potential PET-MAD and D3(BJ) (74 atoms): 144 s on 16 vCPUs (Intel Xeon).", "relaxations with a learned potential, and not DFT (72 atoms): 13 s on one shared H100.", "checks of the proposed structures with the learned potential PET-MAD and D3(BJ) (74 atoms): 16 s on 8 vCPUs (AMD EPYC).", "rev-vdW-DF2 single point of a molecule in our DFT code, with a search for lower electronic states, 3 runs (2 atoms): 8 to 18 s each on 8 vCPUs (AMD EPYC, Intel Xeon).", "RPBE single point of a molecule in our DFT code, with a search for lower electronic states, 3 runs (2 atoms): 5 to 12 s each on 8 vCPUs (AMD EPYC, Intel Xeon).", "HSE06-D3(BJ) single point of a molecule in our DFT code, with a search for lower electronic states, 3 runs (2 atoms): 14 to 21 s each on 8 vCPUs (AMD EPYC, Intel Xeon).", "ωB97M-V single point of a molecule in our DFT code, with a search for lower electronic states, 3 runs (2 atoms): 33 to 62 s each on 8 vCPUs (AMD EPYC, Intel Xeon).", "rev-vdW-DF2 single point in our DFT code, with a search for lower electronic states, 5 runs (72 to 74 atoms): 31 to 57 s each on 16 vCPUs (AMD EPYC).", "RPBE single point in our DFT code, with a search for lower electronic states, 5 runs (72 to 74 atoms): 23 to 42 s each on 16 vCPUs (AMD EPYC).", "HSE06-D3(BJ) single point in our DFT code, with a search for lower electronic states, 4 runs (72 to 74 atoms): 13 to 21 s each on one H200.", "ωB97M-V single point in our DFT code, with a search for lower electronic states, 4 runs (72 to 74 atoms): 28 to 43 s each on one H200.", "r²SCAN+rVV10 force constants by finite differences in our DFT code, 7 runs (72 to 74 atoms): 234 to 1,318 s each on 16 vCPUs (AMD EPYC, AMD EPYC 9755, Intel Xeon 6975P-C).", "r²SCAN+rVV10 force constants by finite differences in our DFT code, 3 runs (2 atoms): 20 to 50 s each on 8 vCPUs (AMD EPYC, Intel Xeon).", "r²SCAN+rVV10 search for saddles and their ends in our DFT code, with the learned potential PET-MAD choosing the steps (74 atoms): 492 s on 16 vCPUs (AMD EPYC).", "search for open lines to the bond with the learned potential PET-MAD and D3(BJ) (74 atoms): 364 s on 16 vCPUs (Intel Xeon).", "r²SCAN+rVV10 search for a direct attack in our DFT code, with the learned potential PET-MAD choosing the steps, 2 runs (74 atoms): 312 to 525 s each on 16 vCPUs (AMD EPYC).", "HSE06-D3(BJ) single point in our DFT code, with a search for lower electronic states (72 atoms): 23 s on one H100.", "ωB97M-V single point in our DFT code, with a search for lower electronic states (72 atoms): 46 s on one H100.", "rev-vdW-DF2 single points on 2 structures in our DFT code, with a search for lower electronic states (74 atoms): 68 s on 16 vCPUs (AMD EPYC).", "RPBE single points on 2 structures in our DFT code, with a search for lower electronic states (74 atoms): 86 s on 16 vCPUs (AMD EPYC).", "HSE06-D3(BJ) single points on 2 structures in our DFT code, with a search for lower electronic states (74 atoms): 871 s on 16 vCPUs (Intel Xeon).", "ωB97M-V single points on 2 structures in our DFT code, with a search for lower electronic states (74 atoms): 3,059 s on 16 vCPUs (Intel Xeon).", "single points of a molecule or a capped cluster in HSE06-D3(BJ), ωB97M-V, r²SCAN+rVV10, in a triple-zeta basis, in our DFT code, 5 runs (2 to 16 atoms): 4 to 11 s each on 8 vCPUs (AMD EPYC, Intel Xeon).", "CCSD(T) of a molecule or a capped cluster in a triple-zeta basis, with MP2 in a quadruple-zeta one, in our DFT code, 4 runs (2 to 14 atoms): 5 to 55 s each on 8 vCPUs (AMD EPYC, Intel Xeon).", "CCSD(T) of a molecule or a capped cluster in a triple-zeta basis, with MP2 in a quadruple-zeta one, in our DFT code (16 atoms): 88 s on 16 vCPUs (Intel Xeon)."]}